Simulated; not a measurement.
{"formula": "Na3TiP3O9N", "space_group": "P1", "property": "refractive index and optical absorption", "method": {"name": "r²SCAN+U by independent particles, moved to HSE06's gap, without excitons, local fields, phonons or spin–orbit coupling", "program": "dft", "known_error": "We have no test on magnets, and in our tests on 54 other crystals with direct gaps over 1.2 eV, it missed the refractive index measured below the gap by 3% on average."}, "notes": ["In a magnet one shift for all transitions is crude, and those within an ion's own shell, which colour many such crystals, are missing.", "The onsets share the error of HSE06's gap. In our tests on seven magnetic oxides of Ti or V, HSE06's gap was 0.9 to 2.2 eV wider than the measured one.", "The remaining notes are on the crystal's structure and ground state.", "r²SCAN+U can choose the wrong magnetic order, or give one to a crystal that really has none.", "A U can give moments to a compound with one d electron that really has none, as it does the metal SrVO₃, and VO₂, whose ions really pair.", "With a U, an order of the d orbitals can distort a crystal far more than it really does."], "caution": "The crystal's structure or ground state is in some doubt; see the notes after the results.", "values": {"refractive_index_at_long_wavelengths": 1.62, "electronic_permittivity": 2.62, "refractive_index_at_589_nm": 1.64, "birefringence_at_long_wavelengths": 0.007, "birefringence_at_589_nm": 0.007, "abbe_number": 50, "onset_of_direct_absorption_at_1_per_μm_eV": 3.21, "onset_above_band_gap_eV": 0.11, "onset_of_direct_absorption_at_10_per_μm_eV": 6.24, "direct_absorption_at_589_nm_per_μm": 0, "efficiency_of_an_ideal_solar_cell_0.5_μm_thick_by_direct_absorption_percent": 1.0}, "structure": {"cell": {"a": 9.471, "b": 9.537, "c": 9.575, "alpha": 89.87, "beta": 89.8, "gamma": 89.92}, "sites": [["Na", "1a", 0, 0, 0], ["Na", "1a", 0.0124, 0.4884, 0.4974], ["Na", "1a", 0.108, 0.6011, 0.1005], ["Na", "1a", 0.2058, 0.8002, 0.7988], ["Na", "1a", 0.3053, 0.2982, 0.1848], ["Na", "1a", 0.4023, 0.1006, 0.8837], ["Na", "1a", 0.4975, 0.9873, 0.4884], ["Na", "1a", 0.5097, 0.5021, 0.9897], ["Na", "1a", 0.6087, 0.3842, 0.3879], ["Na", "1a", 0.7059, 0.1874, 0.6834], ["Na", "1a", 0.8041, 0.6882, 0.3003], ["Na", "1a", 0.898, 0.8865, 0.5984], ["Ti", "1a", 0.0856, 0.0748, 0.4161], ["Ti", "1a", 0.424, 0.5747, 0.5721], ["Ti", "1a", 0.5865, 0.9143, 0.072], ["Ti", "1a", 0.9229, 0.4139, 0.9138], ["P", "1a", 0.092, 0.157, 0.7427], ["P", "1a", 0.1675, 0.747, 0.4027], ["P", "1a", 0.2516, 0.4051, 0.824], ["P", "1a", 0.2568, 0.9062, 0.1576], ["P", "1a", 0.3402, 0.2455, 0.5798], ["P", "1a", 0.4161, 0.6584, 0.2451], ["P", "1a", 0.5899, 0.8272, 0.744], ["P", "1a", 0.6704, 0.2418, 0.0821], ["P", "1a", 0.7536, 0.5792, 0.6577], ["P", "1a", 0.7553, 0.078, 0.3271], ["P", "1a", 0.8383, 0.741, 0.9024], ["P", "1a", 0.9178, 0.3253, 0.2415], ["O", "1a", 0.0005, 0.3663, 0.1113], ["O", "1a", 0.0098, 0.1147, 0.6123], ["O", "1a", 0.0229, 0.2615, 0.3467], ["O", "1a", 0.0482, 0.6865, 0.3191], ["O", "1a", 0.1175, 0.4823, 0.8701], ["O", "1a", 0.1284, 0.8808, 0.4826], ["O", "1a", 0.1543, 0.0136, 0.2183], ["O", "1a", 0.1789, 0.0405, 0.8051], ["O", "1a", 0.1914, 0.8235, 0.041], ["O", "1a", 0.2261, 0.6406, 0.5065], ["O", "1a", 0.2821, 0.1375, 0.4767], ["O", "1a", 0.3237, 0.3271, 0.9401], ["O", "1a", 0.332, 0.5411, 0.1819], ["O", "1a", 0.3507, 0.5152, 0.7588], ["O", "1a", 0.3757, 0.3778, 0.4981], ["O", "1a", 0.3922, 0.9833, 0.1146], ["O", "1a", 0.4595, 0.1849, 0.664], ["O", "1a", 0.4828, 0.7694, 0.6392], ["O", "1a", 0.4943, 0.6169, 0.3792], ["O", "1a", 0.5096, 0.8658, 0.8765], ["O", "1a", 0.5241, 0.7172, 0.1418], ["O", "1a", 0.5524, 0.3089, 0.1634], ["O", "1a", 0.6207, 0.5005, 0.6138], ["O", "1a", 0.6275, 0.1123, 0.9996], ["O", "1a", 0.6507, 0.9718, 0.2669], ["O", "1a", 0.6749, 0.9443, 0.6802], ["O", "1a", 0.6887, 0.1617, 0.443], ["O", "1a", 0.7353, 0.3474, 0.9781], ["O", "1a", 0.7738, 0.8465, 0.0063], ["O", "1a", 0.8213, 0.6626, 0.5419], ["O", "1a", 0.8352, 0.4422, 0.3081], ["O", "1a", 0.8565, 0.4712, 0.7186], ["O", "1a", 0.8809, 0.6112, 0.9856], ["O", "1a", 0.8886, 0.999, 0.3673], ["O", "1a", 0.9567, 0.8071, 0.8211], ["O", "1a", 0.9883, 0.2171, 0.8496], ["N", "1a", 0.2041, 0.2917, 0.6933], ["N", "1a", 0.3035, 0.7932, 0.291], ["N", "1a", 0.7044, 0.6922, 0.7906], ["N", "1a", 0.8036, 0.1924, 0.1939]], "relaxed_in": "r²SCAN+U (U = 1.4 eV on Ti)", "starting_structure": "a measured one from the Crystallography Open Database"}, "ground_state": {"method": "r²SCAN+U", "program": "dft", "energy_above_hull_meV_per_atom": 0, "magnetic_order": "ferromagnetic", "kind_of_order_is_decided_in_this_method": false}, "notes_on_the_results": {"notes": ["Every transition is moved up by 1.16 eV, which makes the least direct gap 3.10 eV, as in HSE06. That is also its band gap.", "The transition across r²SCAN+U's least direct gap, at Γ, is forbidden or nearly so: its Kane energy 2|p|²/m is under 0.01 eV. No transition at that point up to 3.0 eV higher has a mean Kane energy of 1 eV.", "The polarisations' onsets lie close together: their spread, from where one reaches 1 per μm to where all do, is 0.06 eV.", "Up to 10 eV, the mean ε₂, smoothed by 0.1 eV, has peaks of 0.56 at 6.2 eV and 0.69 at 6.8 eV.", "Sunlight (AM1.5G) offers 1.4 mA/cm² above the band gap of 3.10 eV, of which a film 500 nm thick on a mirror, with no reflection at its front, absorbs 0.4. With only the radiative loss of a perfect absorber with that gap, a film's efficiency would be 1.0%.", "The remaining notes are on the crystal's structure and ground state.", "The crystal's relaxation began in space group P2_13 with 68 atoms in the primitive cell, and didn't keep that symmetry.", "The magnetic order is undecided, since the lowest states are too close to rank with confidence.", "The gap depends on the order: in r²SCAN+U and on the same k-points, another state, with opposed spins and no net moment, has a gap that is 0.05 eV wider."]}, "run_times": {"this_property": ["HSE06 single point with band energies (68 atoms, 8 k-points, bands at 4 k-points, spin-polarised): 5.5 min on 32 vCPUs (Intel Xeon).", "r²SCAN+U single point with independent-particle optics (68 atoms, 48 k-points, 438 bands, k·p interpolation between the k-points, spin-polarised): 7.7 min on 16 vCPUs (AMD EPYC).", "r²SCAN+U single point with independent-particle optics (68 atoms, 48 k-points, 1 k-point for the optics, 113 empty bands, spin-polarised): 17 min on 16 vCPUs (Intel Xeon).", "Together these used 9.5 vCPU-hours."]}}